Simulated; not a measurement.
{"formula": "LiSrP3O9", "space_group": "P-1", "property": "Bader charges", "method": {"name": "r²SCAN, with Bader's analysis of the density", "program": "our DFT code", "known_error": "In our tests on over 100 crystals, our DFT code's and VASP's mean charges of an element differed by 0.01 e in the median, and by about 0.3 e at most, in perchlorates, where our DFT code's match a calculation with all the electrons."}, "notes": ["A Bader charge is not an oxidation state: in a salt it's usually smaller, and in an alloy it also counts how the atoms share the space.", "Our own script averages the atoms' charges, and gives any maximum of the density on a bond between two like atoms of a non-metal or metalloid to those atoms.", "The remaining notes are on the crystal's structure and ground state.", "The gap in r²SCAN is typically 20 to 30% too narrow, by our tests."], "values": {"mean_charges_e": {"Li": 0.92, "Sr": 1.72, "P": 3.87, "O": -1.58}, "mean_basin_volumes_Å3": {"Li": 3.4, "Sr": 16.4, "P": 2.9, "O": 16.3}}, "structure": {"cell": {"a": 6.783, "b": 7.196, "c": 7.388, "alpha": 83.48, "beta": 80.36, "gamma": 81.47}, "sites": [["Li", "2i", 0.034, 0.1754, 0.1743], ["Sr", "2i", 0.4834, 0.7721, 0.8487], ["P", "2i", 0.0878, 0.6145, 0.2166], ["P", "2i", 0.2708, 0.8445, 0.4418], ["P", "2i", 0.3501, 0.2858, 0.7668], ["O", "2i", 0.1238, 0.749, 0.0493], ["O", "2i", 0.1459, 0.3555, 0.6905], ["O", "2i", 0.1501, 0.4087, 0.2036], ["O", "2i", 0.181, 0.6715, 0.3849], ["O", "2i", 0.2082, 0.8561, 0.6434], ["O", "2i", 0.2437, 0.014, 0.3089], ["O", "2i", 0.3354, 0.1154, 0.902], ["O", "2i", 0.4329, 0.4408, 0.835], ["O", "2i", 0.4887, 0.2313, 0.5754]], "relaxed_in": "r²SCAN", "starting_structure": "a measured one from the Crystallography Open Database"}, "ground_state": {"method": "r²SCAN", "program": "our DFT code", "energy_above_hull_meV_per_atom": 0, "magnetic_order": "none"}, "run_times": {"this_property": ["Our DFT code, r²SCAN single point with Bader charges (28 atoms, 128 k-points): 25 s on 16 vCPUs (AMD EPYC)."]}}